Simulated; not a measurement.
{"defect": "a vacancy of O", "passivant": "N", "place": "0.8 Å into the amorphous HfO₂ from interface 1, the Ga face, (0001), of GaN under HfO₂", "stack": "HfO₂ on GaN(0001)", "series": ["the passivants of one O vacancy (at O163, a vacancy of O) in a stack of HfO₂ on GaN(0001), by the passivant"], "model": "The clean cell has 263 atoms and is 11.5 × 11.5 Å in the plane. It repeats 13 Å of GaN and 10 Å of amorphous HfO₂, with no vacuum. The cell is a periodic stack of 13 Å of GaN(0001), at its own r²SCAN lattice in the plane, and 10 Å of amorphous HfO₂, of about 9.7 g/cm³. The channel's two faces have 14 Ga–O, 12 N–Hf, 3 N–H and 1 Ga–H bonds. The film has just enough oxygen to close every shell. The learned potentials NEP89 and PET-MAD melted the film and cooled it over about 110 ps, with restraints that kept the faces' chosen bonds, the layers and a small dipole, and kept it from crystallising. It was chosen from several such quenches for a clean gap and a weak field in the channel, in r²SCAN. r²SCAN made and undid 12 defects in it, to let it settle, and relaxed its atoms and its period. A real interface has many local structures, and this is only one model.", "method": "Plane-wave PAW DFT in our DFT code, with waves that fade out about a cutoff of 510 eV and end at 561, the one k-point (¼, ¼, ¼) and 0.01 eV of Gaussian smearing. The meta-GGA r²SCAN and the screened hybrid HSE06 each relaxed all the atoms, at a fixed lattice. The learned potential PET-MAD, which knows no charge, relaxed 40 starts of the bare defect and 48 with the passivant, and proposed their forms. Rough neutral single points, and then the relaxed states' orbitals, suggested which charges could be stable with the Fermi level between about -1.0 and 4.5 eV on HSE06's scale below. No charge past ±4 was tried, nor past ±2 in a cell that differs from the clean one only by an O atom or an added H. This case is an exception, as its search went on to +5. r²SCAN relaxed the likeliest forms, and any that were built by rule, with the charge +2, +1, 0, −1 or −2 when bare and +5, +4, +3, +2, +1, 0 or −1 with the passivant. In each charge that the bare defect or the passivated one held, it also relaxed any new form among the lowest two that another learned potential found from those forms and 32 or more distortions. For the bare and the passivated defect that search had two rounds, whose starts and forms are counted together, repeats included. The second had more and other distortions, and handed up to twice as many forms to r²SCAN. There were also starts with the guest bonded to nearby O atoms, as nitrite, sulfite or selenite, and with any H of its own as a proton beside it. In the end, in the model of the images, one Gaussian and its dipole were replaced, unless that gave a lower energy, by three Gaussian charges of either sign, at the defect's centre and 4 Å above and below it, which add up to its own and are fitted to the far atoms' potential. The forms were then ranked again. HSE06 relaxed the lowest of them, and further starts. Each charge's lowest state was then solved again with a free spin and a search for lower electronic states. A charge counts only if it stays at the defect, and its periodic images are removed by this study's own solution of Komsa and Pasquarello's model for layered dielectrics. The single points are only of the charges that HSE06 holds. So small a cell can't show a shallow level. A layer's band edges are calculated apart, in the same functional on a k-mesh, and lined up by the potential at its inner atoms. They are the bulk material's, and lack a thin layer's confinement, though a monolayer's are those of the lone sheet. A crystal's have r²SCAN's shift from spin–orbit coupling, which nothing else has, and a glass's lie in the tails of its bands. No energy has vibrations or temperature.", "known_errors": "Against 10 measured activation energies of H₂'s reaction with dangling bonds and of the H's loss, with zero-point terms, HSE06 was 0.35 eV off on average (16% of their size). That missed our marks, but beat predicting no change between like cases. The others' mean misses were: HISS 0.36 eV (17%), r²SCAN 0.39 eV (18%). At the Si and Ge of a channel, its barriers counted from H₂ in the gas were on average 0.33 eV too low (21%), and its energies to free an H atom 0.48 eV too high (18%). Some of the measured barriers count from H₂ dissolved in the oxide, which could move that first error by 0.1 eV (6%) either way. Those are all in Si, SiGe, SiC or SiO₂, and no other material's, passivant's or step's energy was checked. r²SCAN's anharmonic X–H stretches were on average 2.6% from 12 measured ones, some of them on free surfaces. That failed our check, as it did no better between like cases than predicting no change. Against 10 measured levels of dangling bonds at Si and SiC under SiO₂, HSE06 was 0.58 eV off on average (28% of the gap). That failed our check, as it did no better between like cases than predicting no change. On Si its +1/0 levels were on average 0.31 eV too low (28%), and its 0/−1 levels 0.13 eV too high (12%). On SiC those of a C adatom over a second-layer C, which may not be the measured centre, were 2.01 eV too high (62%). On the hollow site, which was tried afterwards, its +1/0 level was 0.43 eV too low (13%), and its 0/−1 level 0.92 eV too high (28%). Against 46 measured levels of main-group defects in bulk crystals, placed in the middle of such stacks' channels, HSE06 gave a value for 43, and was 0.13 eV off on average (7% of the gap). That missed our marks, but beat predicting no change between like cases. Against 24 measured levels of transition metals placed likewise, HSE06 was 0.18 eV off on average (13% of the gap). That passed our check. Against 9 measured levels in insulators, which are less surely assigned, HSE06 gave a value for 7, and was 0.54 eV off on average (8% of the insulator's calculated gap), mostly too low. That missed our marks, but beat predicting no change between like cases. Against 36 measured valence offsets at insulators, HSE06 was 0.73 eV off on average (36% of their size), mostly too low. That missed our marks, but beat predicting no change between like cases. HSE06's isotropic hyperfine couplings were a median of 22% from 9 measured ones. That missed our marks, but beat predicting no change between like cases. This stack's HSE06 barrier for holes from GaN into amorphous HfO₂, at its (0001) face, is 0.45 eV (75%) over the median of 5 laboratories' measurements, which span 1.1 eV. This stack's HSE06 barrier for holes from GaN into amorphous HfO₂, at its (000-1) face, is 0.71 eV (51%) under one laboratory's measurement. A 4×4 k-mesh moved r²SCAN's formation energies of seven defects by up to 0.03 eV (about 1%) in a stack on Si that is 12 Å wide, and a Si vacancy's by 0.18 eV (about 5%) in one of 11 Å. The search for forms had one round unless the method says two, and it can miss a lower one, above all in a glass. After one round, a harder search put some charge over 0.1 eV lower in r²SCAN in 18 of 70 random defects, by 0.55 eV on average (19% of those formation energies) and up to 1.3. After two, a third round did so in 8 of 50 others, by 0.47 eV on average (23% of those formation energies) and up to 1.0. A state with fewer than two unpaired electrons had our DFT code's light search for lower electronic states, and its standard one lowered none of 180 such states. In 139 defects, VASP's r²SCAN levels on the same structures differed by 0.02 eV on average (0.8% of the first layer's HSE06 gap). In 73 cases drawn at random, a wider search from another seed found a passivated form over 0.1 eV lower in r²SCAN for 21, by up to 3.44 eV (74% of its binding energy). In 69 cases, VASP's r²SCAN binding energy on the same structures differed by 0.03 eV on average (0.5%).", "notes": ["In HSE06's charge +5 the passivated vacancy has moved or spread, by the test that the bare one has. Such a charge's energies and levels include that rearrangement.", "Bare: In HSE06's charge +1 and 0 the stack has rebonded well beyond the defect, and an atom over 5 Å away has moved by over 1 Å. Its energy and levels include that rearrangement.", "Bare: No vacancy was annealed. An ionic glass can close up around an ionised one, so charge +2 may reach lower forms, which would raise its levels. In two bulk cells of amorphous IGZO, anneals gained 0.5 to 0.9 eV, though much of that may have been the glass's own ageing.", "Bare: The defect may have further levels in its own layer's wider gap, since a charge whose orbital lies in the bands of GaN can't be kept on it here.", "Bare: A level within about 1 eV of an edge of amorphous HfO₂ may be that of a carrier which the glass traps by itself, beside the defect.", "Bare: At a level outside the gap of GaN, one of the two charges would in time give its carrier to those bands. It stays at the defect here, since this thin cell's gap is wider or its own atoms hold it.", "With the passivant: In r²SCAN charge +3 lies 0.67 eV lower, by its relaxation alone, once the defect has moved to a site nearby, which isn't counted here.", "With the passivant: In HSE06 these atoms have left their sites in the clean stack, by up to 3.3 Å: in charge +5 and +4, O199 and O247; in charge +3, +2 and +1, O199. The energies and levels of such a charge include that rearrangement.", "With the passivant: In HSE06's charge +5, +4, +3, +2, +1 and 0 the stack has rebonded well beyond the defect, and an atom over 5 Å away has moved by over 1 Å. Its energy and levels include that rearrangement.", "With the passivant: The defect may have further levels in its own layer's wider gap, since a charge whose orbital lies in the bands of GaN can't be kept on it here.", "Bare: In HSE06's charge +2, +1 and 0 the atoms that have moved or rebonded reach nearly or right across the cell, so that form may need its own periodic images."], "conventions": "Edges, levels and orbitals count from each functional's own valence edge of GaN, where that layer comes nearest to the bare defect. A built-in field makes that edge vary with depth, which moves any energy that changes the charge. A binding energy is what it takes to remove the passivant, and a reaction energy is negative where passivation gives energy off. An energy at an edge or at mid-gap has the Fermi level there in GaN, and each defect in its lowest held charge. Atoms keep their numbers in the clean stack, added ones follow those, and z runs across the layers. Each near atom is at its periodic image nearest the defect, so a bond may cross the cell's edge. An IAO charge is an atom's charge in our DFT code's intrinsic atomic orbitals.", "band_edges_eV": {"HSE06": {"GaN": {"valence": 0.0, "conduction": 3.21}, "amorphous HfO₂": {"valence": -1.01, "conduction": 4.55}}, "HISS": {"GaN": {"valence": 0.0, "conduction": 4.06}, "amorphous HfO₂": {"valence": -1.19, "conduction": 5.17}}, "TASK": {"GaN": {"valence": 0.0, "conduction": 3.11}, "amorphous HfO₂": {"valence": -0.88, "conduction": 4.44}}, "r²SCAN": {"GaN": {"valence": 0.0, "conduction": 2.36}, "amorphous HfO₂": {"valence": -0.79, "conduction": 3.65}}, "G₀W₀ from HSE06, in the bulk crystal, on HSE06's scale, with no like correction to the defect's levels": {"known_error": "G₀W₀'s edges aren't shown to be better than the hybrids'.", "GaN": {"valence": -0.8, "conduction": 3.11}}}, "binding_energy_eV": {"against a free N atom": {"with both in charge +2": {"r²SCAN": 3.31}, "with both in charge +1": {"HSE06": 4.28, "HISS": 4.01, "r²SCAN": 4.33}, "with both in charge 0": {"HSE06": 4.95, "HISS": 5.13, "r²SCAN": 5.07}, "with both in charge −1": {"HSE06": 8.27, "HISS": 8.56, "r²SCAN": 8.22}, "at the valence edge": {"HSE06": 5.34, "HISS": 5.9, "r²SCAN": 3.82}, "at mid-gap": {"HSE06": 4.71, "HISS": 4.79, "r²SCAN": 5.31}, "at the conduction edge": {"HSE06": 7.08, "HISS": 7.58, "r²SCAN": 6.93}}}, "effect on the gap of GaN": {"bare, it has a deep level in the gap; with the passivant, it has a deep level in the gap, though the search didn't reach charge +7, which may be lower": ["HSE06", "HISS", "TASK", "r²SCAN"]}, "lowest_held_charges_as_the_Fermi_level_rises_through_that_gap": {"bare": {"HSE06": ["+2", "+1", "0"], "HISS": ["+2", "+1", "0"], "TASK": ["+2", "+1", "0"], "r²SCAN": ["+2", "+1", "0"]}, "passivated": {"HSE06": ["+5", "+4", "+1", "−1"], "HISS": ["+5", "+4", "+1", "0", "−1"], "TASK": ["+3", "+1", "−1"], "r²SCAN": ["+4", "+2", "+1", "−1"]}}, "charge_transition_levels_eV": {"bare": {"+2/+1": {"HSE06": 1.96, "HISS": 2.37, "TASK": 1.46, "r²SCAN": 1.32}, "+1/0": {"HSE06": 2.01, "HISS": 2.45, "TASK": 1.59, "r²SCAN": 1.48}, "0/−1, which are never the lowest together in HSE06": {"HSE06": 4.41, "HISS": 5.03, "TASK": 3.91, "r²SCAN": 3.65}, "0/−2": {"HSE06": 4.34, "HISS": 4.93, "TASK": 3.99}, "−1/−2, which are never the lowest together in HSE06": {"HSE06": 4.27, "HISS": 4.82, "TASK": 4.07}}, "passivated": {"+5/+4": {"HSE06": 0.37, "HISS": 0.58, "TASK": -0.05, "r²SCAN": -0.16}, "+4/+3, which are never the lowest together in HSE06": {"HSE06": 1.23, "HISS": 1.63, "TASK": -0.13, "r²SCAN": 0.44}, "+4/+2": {"HSE06": 0.89, "HISS": 1.24, "TASK": 0.1, "r²SCAN": 0.26}, "+4/+1": {"HSE06": 0.88, "HISS": 1.23, "TASK": 0.16, "r²SCAN": 0.27}, "+3/+2, which are never the lowest together in HSE06": {"HSE06": 0.56, "HISS": 0.84, "TASK": 0.32, "r²SCAN": 0.08}, "+2/+1, which are never the lowest together in HSE06": {"HSE06": 0.85, "HISS": 1.21, "TASK": 0.28, "r²SCAN": 0.3}, "+1/0, which are never the lowest together in HSE06": {"HSE06": 1.35, "HISS": 1.32, "TASK": 0.87, "r²SCAN": 0.74}, "+1/−1": {"HSE06": 1.21, "HISS": 1.46, "TASK": 0.7, "r²SCAN": 0.62}, "0/−1, which are never the lowest together in HSE06": {"HSE06": 1.08, "HISS": 1.6, "TASK": 0.54, "r²SCAN": 0.51}}}, "agreement_of_the_functionals": {"spread_of_the_binding_energy_at_mid-gap": "0.60 eV, or 13% of HSE06's binding energy", "all_give_the_reaction_with_the_elements_one_sign": false}, "bare_at_mid-gap_in_HSE06": [{"charge": "+2", "net_spin_moment_mu_B": 0, "atoms": [{"atom": "Ga148", "bonds_angstrom": {"N133": 1.871, "N130": 1.874, "N121": 1.881}, "bond_angles_degrees": [118.6, 119.3, 119.9], "iao_charge": 0.9, "iao_charge_in_the_clean_stack": 0.89}, {"atom": "Hf224", "bonds_angstrom": {"O160": 1.996, "O193": 2.005, "O247": 2.018, "O229": 2.09, "O159": 2.096, "O155": 2.623}, "iao_charge": 1.53, "iao_charge_in_the_clean_stack": 1.56}, {"atom": "Hf223", "bonds_angstrom": {"O176": 1.936, "O151": 1.946, "O219": 1.988, "O235": 2.086, "O152": 2.177}, "iao_charge": 1.52, "iao_charge_in_the_clean_stack": 1.56}, {"atom": "N1", "bonds_angstrom": {"Ga17": 1.897, "Ga16": 1.922, "Ga28": 1.959, "Hf250": 2.666}, "bond_angles_degrees": [80.5, 101.0, 104.7, 107.5, 109.2, 147.9], "iao_charge": -0.91, "iao_charge_in_the_clean_stack": -0.92}, {"atom": "Hf213", "bonds_angstrom": {"O206": 1.932, "O189": 2.013, "O242": 2.121, "O231": 2.163, "N5": 2.201}, "iao_charge": 1.57, "iao_charge_in_the_clean_stack": 1.58}, {"atom": "O171", "bonds_angstrom": {"Hf185": 1.99, "Hf174": 2.111, "Hf178": 2.132}, "bond_angles_degrees": [102.6, 109.4, 134.4], "iao_charge": -0.76, "iao_charge_in_the_clean_stack": -0.79}, {"atom": "Hf192", "bonds_angstrom": {"O246": 1.943, "O211": 2.057, "O216": 2.058, "O239": 2.084, "O179": 2.136, "O200": 2.388}, "iao_charge": 1.55, "iao_charge_in_the_clean_stack": 1.55}, {"atom": "Hf177", "bonds_angstrom": {"O262": 2.019, "O246": 2.056, "O210": 2.059, "O197": 2.089, "O173": 2.155, "O195": 2.185, "O182": 2.439}, "iao_charge": 1.5, "iao_charge_in_the_clean_stack": 1.54}], "distances_across_the_defect_angstrom": {"Ga148–Hf223": 4.11, "Ga148–Hf224": 4.42, "Hf224–Hf223": 4.74}, "new_bonds_angstrom": {"N1–Hf250": 2.67, "N3–Hf255": 2.83, "O155–Hf224": 2.62, "O173–Hf245": 2.36, "Hf177–O182": 2.44, "Hf192–O211": 2.06, "O193–Hf224": 2.0, "O199–Hf261": 2.25}, "broken_bonds_angstrom": {"N1–Hf213": 2.99, "O171–Hf192": 3.49, "Hf177–O207": 3.33, "Hf185–O199": 3.16, "Hf192–O207": 3.01, "O193–Hf261": 3.16, "O211–Hf222": 3.27, "Hf214–O233": 3.03, "O216–Hf255": 3.17, "O219–Hf224": 3.53}, "largest_move_of_a_host_atom_angstrom": {"within 5 Å": 1.2, "beyond": 0.88}, "localised_orbitals": [{"eV": 3.33, "spin": "both", "filling": 0.0, "share_on_the_near_atoms": 0.71, "largest_shares": {"Ga148": 0.24, "Hf223": 0.12, "N121": 0.07, "N130": 0.06}}], "included_correction_for_periodic_images_eV": 0.29}], "passivated_in_HSE06": [{"charge": "+5", "net_spin_moment_mu_B": 0, "atoms": [{"atom": "N264", "bonds_angstrom": {"O164": 1.197, "O247": 1.284, "Hf224": 2.343}, "bond_angles_degrees": [113.3, 117.8, 128.6], "iao_charge": 0.34}, {"atom": "Ga149", "bonds_angstrom": {"N134": 1.873, "N131": 1.889, "N133": 1.894}, "bond_angles_degrees": [116.6, 117.1, 119.9], "iao_charge": 0.92, "iao_charge_in_the_clean_stack": 0.93}, {"atom": "O164", "bonds_angstrom": {"N264": 1.197}, "iao_charge": -0.23, "iao_charge_in_the_clean_stack": -0.77}, {"atom": "Hf172", "bonds_angstrom": {"O232": 1.942, "O248": 2.005, "O180": 2.006, "O241": 2.11, "O199": 2.119}, "iao_charge": 1.51, "iao_charge_in_the_clean_stack": 1.53}, {"atom": "O247", "bonds_angstrom": {"N264": 1.284, "Ga148": 2.138, "Hf223": 2.277}, "bond_angles_degrees": [104.7, 113.8, 123.2], "iao_charge": -0.39, "iao_charge_in_the_clean_stack": -0.76}, {"atom": "Hf178", "bonds_angstrom": {"O240": 2.06, "O237": 2.079, "O248": 2.138, "O171": 2.166, "O186": 2.187, "O225": 2.204, "O205": 2.304}, "iao_charge": 1.52, "iao_charge_in_the_clean_stack": 1.51}, {"atom": "O199", "bonds_angstrom": {"Hf181": 2.1, "Hf172": 2.119, "Hf224": 2.211, "Hf185": 2.671}, "bond_angles_degrees": [80.8, 99.2, 103.0, 103.2, 128.5, 135.9], "iao_charge": -0.81, "iao_charge_in_the_clean_stack": -0.76}, {"atom": "Hf181", "bonds_angstrom": {"O209": 1.973, "O257": 2.017, "O199": 2.1, "O205": 2.201, "O248": 2.205, "O186": 2.253, "O229": 2.445}, "iao_charge": 1.54, "iao_charge_in_the_clean_stack": 1.54}], "new_bonds_angstrom": {"N1–Hf250": 2.61, "Ga148–O247": 2.14, "O164–N264": 1.2, "Hf172–O248": 2.0, "Hf178–O237": 2.08, "Hf181–O205": 2.2, "Hf181–O248": 2.21, "O199–Hf224": 2.21, "Hf223–O247": 2.28, "Hf224–N264": 2.34, "O225–Hf263": 2.22, "Hf227–O237": 2.36, "O247–N264": 1.28}, "broken_bonds_angstrom": {"Ga149–O164": 2.33, "Hf172–O247": 4.54, "Hf178–O199": 3.95, "Hf181–O219": 3.55, "Hf181–O247": 5.34, "Hf184–O233": 3.11, "Hf201–O210": 3.11, "Hf201–O229": 3.07, "Hf224–O247": 3.09, "Hf226–O233": 3.46, "O237–Hf250": 3.13, "O248–Hf261": 2.9, "O248–Hf263": 3.16}, "largest_move_of_a_host_atom_angstrom": {"within 5 Å": 3.25, "beyond": 1.16}, "localised_orbitals": [{"eV": 1.4, "spin": "both", "filling": 0.0, "share_on_the_near_atoms": 0.94, "largest_shares": {"N264": 0.42, "O164": 0.26, "O247": 0.14}}], "included_correction_for_periodic_images_eV": 1.62}, {"charge": "+4", "net_spin_moment_mu_B": 1, "atoms": [{"atom": "N264", "bonds_angstrom": {"O164": 1.281, "O247": 1.379, "Hf224": 2.243}, "bond_angles_degrees": [108.5, 117.1, 134.2], "iao_charge": 0.11}, {"atom": "O164", "bonds_angstrom": {"N264": 1.281, "Ga149": 2.025}, "bond_angles_degrees": [127.6], "iao_charge": -0.4, "iao_charge_in_the_clean_stack": -0.77}, {"atom": "Hf172", "bonds_angstrom": {"O232": 1.948, "O180": 2.013, "O248": 2.015, "O241": 2.095, "O199": 2.099}, "iao_charge": 1.52, "iao_charge_in_the_clean_stack": 1.53}, {"atom": "O247", "bonds_angstrom": {"N264": 1.379, "Ga148": 1.959, "Hf223": 2.192}, "bond_angles_degrees": [105.5, 116.9, 124.6], "iao_charge": -0.48, "iao_charge_in_the_clean_stack": -0.76}, {"atom": "Hf178", "bonds_angstrom": {"O240": 2.062, "O237": 2.088, "O248": 2.128, "O171": 2.154, "O186": 2.181, "O225": 2.211, "O205": 2.3}, "iao_charge": 1.52, "iao_charge_in_the_clean_stack": 1.51}, {"atom": "O199", "bonds_angstrom": {"Hf181": 2.074, "Hf172": 2.099, "Hf224": 2.214, "Hf185": 2.656}, "bond_angles_degrees": [81.6, 100.3, 104.6, 105.0, 126.5, 133.7], "iao_charge": -0.79, "iao_charge_in_the_clean_stack": -0.76}, {"atom": "Hf181", "bonds_angstrom": {"O209": 1.972, "O257": 2.021, "O199": 2.074, "O205": 2.213, "O248": 2.218, "O186": 2.257, "O229": 2.427}, "iao_charge": 1.54, "iao_charge_in_the_clean_stack": 1.54}, {"atom": "O219", "bonds_angstrom": {"Hf223": 2.08, "Hf224": 2.081, "Hf221": 2.102}, "bond_angles_degrees": [118.0, 119.2, 121.9], "iao_charge": -0.77, "iao_charge_in_the_clean_stack": -0.81}], "new_bonds_angstrom": {"N1–Hf250": 2.63, "Ga148–O247": 1.96, "O155–Hf201": 2.65, "O164–N264": 1.28, "Hf172–O248": 2.02, "Hf178–O237": 2.09, "Hf181–O205": 2.21, "Hf181–O248": 2.22, "O199–Hf224": 2.21, "Hf223–O247": 2.19, "Hf224–N264": 2.24, "O225–Hf263": 2.23, "Hf227–O237": 2.35, "O247–N264": 1.38}, "broken_bonds_angstrom": {"O164–Hf172": 3.17, "Hf172–O247": 4.6, "Hf178–O199": 3.92, "Hf181–O219": 3.54, "Hf181–O247": 5.36, "Hf184–O233": 3.14, "Hf201–O210": 3.17, "Hf201–O229": 3.09, "Hf224–O247": 2.98, "Hf226–O233": 3.48, "O237–Hf250": 3.13, "O248–Hf261": 2.91, "O248–Hf263": 3.15}, "largest_move_of_a_host_atom_angstrom": {"within 5 Å": 3.27, "beyond": 1.18}, "hirshfeld_spins": {"N264": 0.51, "O164": 0.25, "O247": 0.1}, "hyperfine_couplings_MHz": [{"atom": "O164", "isotope": "O-17", "isotropic": -34.5, "principal_values": [-124.4, 8.6, 12.1]}, {"atom": "N264", "isotope": "N-14", "isotropic": 40.4, "principal_values": [2.9, 4.2, 114.0]}, {"atom": "Ga149", "isotope": "Ga-69", "isotropic": 34.2, "principal_values": [26.8, 27.0, 48.7]}, {"atom": "O247", "isotope": "O-17", "isotropic": -10.0, "principal_values": [-45.1, 6.4, 8.8]}], "localised_orbitals": [{"eV": -0.32, "spin": "up", "filling": 1.0, "share_on_the_near_atoms": 0.85, "largest_shares": {"N264": 0.37, "O164": 0.24, "O247": 0.12}}, {"eV": 2.87, "spin": "down", "filling": 0.0, "share_on_the_near_atoms": 0.9, "largest_shares": {"N264": 0.44, "O164": 0.2, "O247": 0.09}}], "included_correction_for_periodic_images_eV": 0.91}, {"charge": "+3", "net_spin_moment_mu_B": 2, "atoms": [{"atom": "N264", "bonds_angstrom": {"O247": 1.223, "Ga148": 2.083, "Hf224": 2.308}, "bond_angles_degrees": [108.0, 121.4, 130.6], "iao_charge": -0.16}, {"atom": "O247", "bonds_angstrom": {"N264": 1.223, "Hf223": 2.312}, "bond_angles_degrees": [87.9], "iao_charge": -0.16, "iao_charge_in_the_clean_stack": -0.76}, {"atom": "Hf172", "bonds_angstrom": {"O164": 1.895, "O241": 2.041, "O232": 2.048, "O180": 2.104, "O199": 2.122}, "iao_charge": 1.55, "iao_charge_in_the_clean_stack": 1.53}, {"atom": "Hf177", "bonds_angstrom": {"O173": 2.033, "O210": 2.039, "O262": 2.067, "O197": 2.101, "O246": 2.208, "O195": 2.223, "O182": 2.499}, "iao_charge": 1.53, "iao_charge_in_the_clean_stack": 1.54}, {"atom": "O207", "bonds_angstrom": {"Hf260": 2.015, "Hf174": 2.102, "Hf192": 2.192}, "bond_angles_degrees": [102.1, 104.5, 138.4], "iao_charge": -0.77, "iao_charge_in_the_clean_stack": -0.79}, {"atom": "Hf178", "bonds_angstrom": {"O248": 2.009, "O240": 2.049, "O225": 2.136, "O171": 2.154, "O205": 2.201, "O186": 2.213, "O237": 2.732}, "iao_charge": 1.52, "iao_charge_in_the_clean_stack": 1.51}, {"atom": "O199", "bonds_angstrom": {"Hf172": 2.122, "Hf224": 2.156, "Hf181": 2.173}, "bond_angles_degrees": [97.2, 127.1, 129.1], "iao_charge": -0.82, "iao_charge_in_the_clean_stack": -0.76}, {"atom": "Hf181", "bonds_angstrom": {"O209": 1.968, "O257": 2.059, "O248": 2.137, "O199": 2.173, "O186": 2.188, "O229": 2.312, "O205": 2.393}, "iao_charge": 1.54, "iao_charge_in_the_clean_stack": 1.54}], "new_bonds_angstrom": {"Ga148–N264": 2.08, "Hf177–O182": 2.5, "Hf178–O237": 2.73, "Hf181–O205": 2.39, "Hf181–O248": 2.14, "O199–Hf224": 2.16, "Hf223–O247": 2.31, "Hf224–N264": 2.31, "O247–N264": 1.22}, "broken_bonds_angstrom": {"Hf172–O247": 3.57, "Hf177–O207": 3.09, "Hf178–O199": 3.94, "Hf181–O219": 3.23, "Hf181–O247": 4.82, "Hf185–O199": 2.98, "Hf201–O229": 2.95, "Hf224–O247": 3.13, "O248–Hf263": 3.15}, "largest_move_of_a_host_atom_angstrom": {"within 5 Å": 3.05, "beyond": 1.09}, "hirshfeld_spins": {"N264": 0.9, "O247": 0.7}, "hyperfine_couplings_MHz": [{"atom": "O247", "isotope": "O-17", "isotropic": -32.4, "principal_values": [-78.6, -53.5, 35.0]}, {"atom": "Ga148", "isotope": "Ga-69", "isotropic": -42.2, "principal_values": [-55.1, -54.6, -16.9]}, {"atom": "N264", "isotope": "N-14", "isotropic": 15.9, "principal_values": [-13.2, 25.1, 35.7]}, {"atom": "Hf224", "isotope": "Hf-177", "isotropic": 16.2, "principal_values": [12.1, 12.2, 24.3]}], "localised_orbitals": [{"eV": 1.52, "spin": "down", "filling": 0.0, "share_on_the_near_atoms": 0.92, "largest_shares": {"N264": 0.37, "O247": 0.34, "Ga148": 0.06}}, {"eV": 2.03, "spin": "down", "filling": 0.0, "share_on_the_near_atoms": 0.94, "largest_shares": {"O247": 0.27}}], "included_correction_for_periodic_images_eV": 0.49}, {"charge": "+2", "net_spin_moment_mu_B": 1, "atoms": [{"atom": "N264", "bonds_angstrom": {"O247": 1.316, "Ga148": 1.917, "Hf224": 2.216}, "bond_angles_degrees": [103.3, 123.4, 129.6], "iao_charge": -0.37}, {"atom": "O247", "bonds_angstrom": {"N264": 1.316, "Hf223": 2.133}, "bond_angles_degrees": [80.7], "iao_charge": -0.32, "iao_charge_in_the_clean_stack": -0.76}, {"atom": "O171", "bonds_angstrom": {"Hf185": 2.078, "Hf178": 2.143, "Hf174": 2.196}, "bond_angles_degrees": [100.5, 118.8, 130.3], "iao_charge": -0.8, "iao_charge_in_the_clean_stack": -0.79}, {"atom": "Hf192", "bonds_angstrom": {"O246": 1.955, "O179": 2.066, "O239": 2.094, "O216": 2.104, "O207": 2.192, "O200": 2.407}, "iao_charge": 1.56, "iao_charge_in_the_clean_stack": 1.55}, {"atom": "Hf172", "bonds_angstrom": {"O164": 1.891, "O241": 2.04, "O232": 2.053, "O199": 2.104, "O180": 2.111}, "iao_charge": 1.54, "iao_charge_in_the_clean_stack": 1.53}, {"atom": "Hf174", "bonds_angstrom": {"O198": 2.065, "O203": 2.075, "O207": 2.1, "O180": 2.116, "O171": 2.196, "O200": 2.221}, "iao_charge": 1.63, "iao_charge_in_the_clean_stack": 1.62}, {"atom": "O240", "bonds_angstrom": {"Hf178": 2.048, "Hf263": 2.192, "Hf227": 2.216}, "bond_angles_degrees": [93.8, 101.4, 111.9], "iao_charge": -0.8, "iao_charge_in_the_clean_stack": -0.82}, {"atom": "Hf177", "bonds_angstrom": {"O173": 2.027, "O210": 2.042, "O262": 2.076, "O197": 2.096, "O246": 2.208, "O195": 2.214, "O182": 2.489}, "iao_charge": 1.53, "iao_charge_in_the_clean_stack": 1.54}], "new_bonds_angstrom": {"Ga148–N264": 1.92, "Hf177–O182": 2.49, "Hf178–O237": 2.8, "Hf181–O205": 2.52, "Hf181–O248": 2.16, "O199–Hf224": 2.16, "Hf223–O247": 2.13, "Hf224–N264": 2.22, "O247–N264": 1.32}, "broken_bonds_angstrom": {"O171–Hf192": 2.91, "Hf172–O247": 3.73, "Hf174–O240": 2.87, "Hf177–O207": 3.11, "Hf178–O199": 3.95, "Hf181–O219": 3.0, "Hf181–O247": 4.88, "Hf185–O199": 2.96, "Hf201–O229": 2.92, "Hf224–O247": 3.14, "O248–Hf263": 3.24}, "largest_move_of_a_host_atom_angstrom": {"within 5 Å": 3.24, "beyond": 1.16}, "hirshfeld_spins": {"N264": 0.44, "O247": 0.37}, "hyperfine_couplings_MHz": [{"atom": "O247", "isotope": "O-17", "isotropic": -37.1, "principal_values": [-173.0, 29.1, 32.6]}, {"atom": "N264", "isotope": "N-14", "isotropic": 16.9, "principal_values": [-10.5, -9.1, 70.1]}, {"atom": "Hf224", "isotope": "Hf-177", "isotropic": 37.7, "principal_values": [31.5, 31.8, 49.8]}, {"atom": "Ga148", "isotope": "Ga-69", "isotropic": -32.7, "principal_values": [-39.8, -38.5, -19.9]}], "localised_orbitals": [{"eV": 2.08, "spin": "down", "filling": 0.0, "share_on_the_near_atoms": 0.93, "largest_shares": {"N264": 0.41, "O247": 0.32}}], "included_correction_for_periodic_images_eV": 0.16}, {"charge": "+1", "net_spin_moment_mu_B": 0, "atoms": [{"atom": "N264", "bonds_angstrom": {"O247": 1.459, "Ga148": 1.864, "Hf224": 2.084, "Hf223": 2.104}, "bond_angles_degrees": [71.7, 72.2, 100.2, 110.4, 125.2, 133.6]}, {"atom": "O171", "bonds_angstrom": {"Hf185": 2.081, "Hf178": 2.144, "Hf174": 2.198}, "bond_angles_degrees": [100.6, 119.8, 129.7], "iao_charge": -0.81, "iao_charge_in_the_clean_stack": -0.79}, {"atom": "Hf192", "bonds_angstrom": {"O246": 1.955, "O179": 2.066, "O239": 2.084, "O216": 2.119, "O207": 2.194, "O200": 2.396}, "iao_charge": 1.55, "iao_charge_in_the_clean_stack": 1.55}, {"atom": "Hf172", "bonds_angstrom": {"O164": 1.894, "O241": 2.036, "O232": 2.064, "O199": 2.091, "O180": 2.1}, "iao_charge": 1.54, "iao_charge_in_the_clean_stack": 1.53}, {"atom": "O247", "bonds_angstrom": {"N264": 1.459, "Hf224": 2.137, "Hf223": 2.163}, "bond_angles_degrees": [67.8, 67.8, 96.7], "iao_charge": -0.49, "iao_charge_in_the_clean_stack": -0.76}, {"atom": "Hf174", "bonds_angstrom": {"O198": 2.056, "O203": 2.07, "O207": 2.097, "O180": 2.121, "O171": 2.198, "O200": 2.217}, "iao_charge": 1.63, "iao_charge_in_the_clean_stack": 1.62}, {"atom": "O240", "bonds_angstrom": {"Hf178": 2.053, "Hf263": 2.171, "Hf227": 2.19}, "bond_angles_degrees": [95.0, 102.0, 111.8], "iao_charge": -0.8, "iao_charge_in_the_clean_stack": -0.82}, {"atom": "Hf177", "bonds_angstrom": {"O173": 2.021, "O210": 2.041, "O262": 2.082, "O197": 2.092, "O246": 2.213, "O195": 2.214, "O182": 2.488}, "iao_charge": 1.52, "iao_charge_in_the_clean_stack": 1.54}], "new_bonds_angstrom": {"Ga148–N264": 1.86, "Hf177–O182": 2.49, "Hf178–O237": 2.81, "Hf181–O205": 2.52, "Hf181–O248": 2.22, "O199–Hf224": 2.18, "Hf223–O247": 2.16, "Hf223–N264": 2.1, "Hf224–N264": 2.08, "O247–N264": 1.46}, "broken_bonds_angstrom": {"O171–Hf192": 2.95, "Hf172–O247": 3.29, "Hf174–O240": 2.9, "Hf177–O207": 3.12, "Hf178–O199": 3.8, "Hf181–O219": 3.01, "Hf181–O247": 4.21, "Hf185–O199": 2.93, "Hf201–O229": 2.89, "O248–Hf263": 3.14}, "largest_move_of_a_host_atom_angstrom": {"within 5 Å": 2.41, "beyond": 1.02}, "included_correction_for_periodic_images_eV": 0.0}, {"charge": "0", "net_spin_moment_mu_B": 1, "atoms": [{"atom": "N264", "bonds_angstrom": {"Ga148": 1.895, "Hf223": 2.181, "Hf224": 2.24}, "bond_angles_degrees": [115.6, 119.0, 124.2], "iao_charge": -0.68}, {"atom": "N1", "bonds_angstrom": {"Ga17": 1.889, "Ga16": 1.893, "Ga28": 1.944}, "bond_angles_degrees": [106.3, 106.8, 111.0], "iao_charge": -0.92, "iao_charge_in_the_clean_stack": -0.92}, {"atom": "Hf213", "bonds_angstrom": {"O206": 1.927, "O189": 2.02, "O242": 2.121, "O231": 2.149, "N5": 2.229}, "iao_charge": 1.57, "iao_charge_in_the_clean_stack": 1.58}, {"atom": "O171", "bonds_angstrom": {"Hf185": 2.003, "Hf174": 2.137, "Hf178": 2.155}, "bond_angles_degrees": [102.8, 119.7, 125.8], "iao_charge": -0.78, "iao_charge_in_the_clean_stack": -0.79}, {"atom": "Hf192", "bonds_angstrom": {"O246": 1.973, "O239": 1.985, "O211": 2.028, "O216": 2.063, "O179": 2.064, "O234": 2.788}, "iao_charge": 1.54, "iao_charge_in_the_clean_stack": 1.55}, {"atom": "Hf177", "bonds_angstrom": {"O262": 2.043, "O173": 2.046, "O210": 2.089, "O197": 2.1, "O246": 2.108, "O195": 2.192, "O182": 2.607}, "iao_charge": 1.52, "iao_charge_in_the_clean_stack": 1.54}, {"atom": "O207", "bonds_angstrom": {"Hf260": 1.933, "Hf174": 1.967}, "bond_angles_degrees": [144.9], "iao_charge": -0.73, "iao_charge_in_the_clean_stack": -0.79}, {"atom": "Hf185", "bonds_angstrom": {"O234": 2.003, "O171": 2.003, "O186": 2.01, "O241": 2.041, "O235": 2.085, "O179": 2.18}, "iao_charge": 1.45, "iao_charge_in_the_clean_stack": 1.41}], "new_bonds_angstrom": {"Ga148–N264": 1.89, "Hf177–O182": 2.61, "Hf192–O211": 2.03, "O193–Hf224": 2.25, "O199–Hf261": 2.18, "Hf223–N264": 2.18, "Hf224–N264": 2.24}, "broken_bonds_angstrom": {"N1–Hf213": 2.88, "O171–Hf192": 3.71, "Hf177–O207": 3.1, "Hf185–O199": 3.16, "Hf192–O200": 3.08, "Hf192–O207": 3.31, "O193–Hf261": 3.36, "O211–Hf222": 3.16, "O216–Hf255": 3.17, "O219–Hf224": 2.94}, "largest_move_of_a_host_atom_angstrom": {"within 5 Å": 1.16, "beyond": 1.13}, "hirshfeld_spins": {"N264": 0.75}, "hyperfine_couplings_MHz": [{"atom": "Ga148", "isotope": "Ga-69", "isotropic": -109.9, "principal_values": [-117.6, -114.0, -98.1]}, {"atom": "N264", "isotope": "N-14", "isotropic": 23.8, "principal_values": [-14.4, -13.9, 99.8]}, {"atom": "O247", "isotope": "O-17", "isotropic": -20.2, "principal_values": [-37.4, -11.6, -11.5]}, {"atom": "Hf223", "isotope": "Hf-177", "isotropic": -21.9, "principal_values": [-24.6, -22.7, -18.4]}], "localised_orbitals": [{"eV": 2.34, "spin": "down", "filling": 0.0, "share_on_the_near_atoms": 0.94, "largest_shares": {"N264": 0.66}}], "included_correction_for_periodic_images_eV": 0.0}, {"charge": "−1", "net_spin_moment_mu_B": 0, "atoms": [{"atom": "N264", "bonds_angstrom": {"Ga148": 1.829, "Hf224": 1.995, "Hf223": 2.015}, "bond_angles_degrees": [108.3, 119.0, 127.5], "iao_charge": -0.9}, {"atom": "O171", "bonds_angstrom": {"Hf185": 2.011, "Hf174": 2.145, "Hf178": 2.19}, "bond_angles_degrees": [102.1, 120.7, 126.9], "iao_charge": -0.79, "iao_charge_in_the_clean_stack": -0.79}, {"atom": "Hf192", "bonds_angstrom": {"O239": 1.934, "O246": 1.952, "O179": 2.072, "O211": 2.091, "O216": 2.092, "O200": 2.722}, "iao_charge": 1.52, "iao_charge_in_the_clean_stack": 1.55}, {"atom": "Hf174", "bonds_angstrom": {"O207": 1.964, "O198": 2.103, "O203": 2.119, "O171": 2.145, "O180": 2.171, "O200": 2.228}, "iao_charge": 1.61, "iao_charge_in_the_clean_stack": 1.62}, {"atom": "O240", "bonds_angstrom": {"Hf178": 2.077, "Hf227": 2.128, "Hf263": 2.209}, "bond_angles_degrees": [97.7, 97.8, 106.0], "iao_charge": -0.79, "iao_charge_in_the_clean_stack": -0.82}, {"atom": "Hf177", "bonds_angstrom": {"O262": 2.053, "O173": 2.062, "O210": 2.068, "O197": 2.083, "O246": 2.101, "O195": 2.183, "O182": 2.48}, "iao_charge": 1.5, "iao_charge_in_the_clean_stack": 1.54}, {"atom": "O207", "bonds_angstrom": {"Hf260": 1.926, "Hf174": 1.964}, "bond_angles_degrees": [146.4], "iao_charge": -0.73, "iao_charge_in_the_clean_stack": -0.79}, {"atom": "Hf185", "bonds_angstrom": {"O234": 2.0, "O186": 2.01, "O171": 2.011, "O241": 2.058, "O235": 2.09, "O179": 2.169}, "iao_charge": 1.46, "iao_charge_in_the_clean_stack": 1.41}], "new_bonds_angstrom": {"Ga148–N264": 1.83, "Hf177–O182": 2.48, "Hf192–O211": 2.09, "O199–Hf261": 2.17, "Hf214–O237": 2.47, "Hf223–N264": 2.02, "Hf224–N264": 2.0}, "broken_bonds_angstrom": {"O171–Hf192": 3.63, "Hf174–O240": 2.83, "Hf177–O207": 3.21, "Hf185–O199": 3.26, "Hf192–O207": 3.19, "O211–Hf222": 3.11, "O216–Hf255": 3.09}, "largest_move_of_a_host_atom_angstrom": {"beyond": 0.9}, "localised_orbitals": [{"eV": -0.33, "spin": "both", "filling": 1.0, "share_on_the_near_atoms": 0.41, "largest_shares": {"N264": 0.23, "O176": 0.11, "N130": 0.08, "O173": 0.04}}, {"eV": 0.04, "spin": "both", "filling": 1.0, "share_on_the_near_atoms": 0.39, "largest_shares": {"N264": 0.24, "N1": 0.11, "N13": 0.04}}], "included_correction_for_periodic_images_eV": 0.06, "near_atoms_angstrom": {"N264": [0.31, 0.09, -0.05], "Hf224": [-1.45, -0.08, 0.87], "Ga148": [0.35, 0.4, -1.85], "Hf223": [1.69, -0.87, 1.06], "O219": [0.16, -1.04, 2.41], "O247": [-0.95, 1.35, 2.15], "N130": [-1.47, -0.11, -2.42], "O159": [-2.02, -1.99, 0.14], "O160": [-2.78, 1.22, 0.01], "N121": [1.71, -0.88, -2.46], "O151": [1.57, -2.7, 0.14], "Ga144": [-1.88, -1.92, -1.79], "N133": [0.75, 2.23, -2.38], "Ga136": [1.26, -2.65, -1.72], "O235": [2.57, 0.59, 2.31], "Ga145": [-2.77, 1.21, -1.87], "O152": [3.57, -0.25, 0.01], "O241": [1.19, 3.33, 1.95], "Hf185": [2.01, 2.23, 3.48], "O186": [0.85, 1.03, 4.61], "O198": [1.55, -4.04, 2.79], "O179": [3.69, 3.01, 2.36], "O195": [-4.64, -2.23, 2.52], "O234": [3.6, 1.58, 4.49], "O180": [-0.62, 5.2, 3.22], "O171": [1.42, 3.75, 4.67], "O173": [4.87, -3.77, 2.16], "Hf178": [-0.11, 2.79, 5.91], "O203": [0.76, -4.08, 5.19], "O200": [2.77, 5.53, 2.52], "O210": [-3.5, -3.99, 4.15], "O211": [-5.46, 3.75, 1.91], "O197": [4.68, -2.22, 4.72], "O182": [-4.34, -1.95, 5.26], "Hf174": [1.69, -5.66, 4.12], "Hf192": [4.87, 4.18, 3.61], "O239": [-5.4, 2.82, 4.27], "Hf177": [-5.53, -3.66, 3.91], "O240": [-0.22, 4.82, 6.33], "O207": [3.37, -5.2, 5.03], "O216": [4.45, 4.09, 5.66], "O246": [-5.31, -5.6, 3.14], "Hf263": [-2.37, 4.9, 6.84], "O262": [-5.42, -4.49, 5.78], "Hf260": [4.47, -5.45, 6.59], "Hf227": [0.55, 5.06, 8.3]}}], "higher_forms_with_the_passivant": {"charge +3": {"r²SCAN": [{"eV_higher": 0.69, "net_spin_moment_mu_B": 0, "new_bonds_angstrom": {"Ga148–N264": 1.95, "Hf177–O182": 2.55, "Hf178–O237": 2.58, "Hf181–O205": 2.38, "Hf181–O248": 2.16, "O199–Hf224": 2.18, "Hf223–O247": 2.23, "Hf224–N264": 2.26, "O247–N264": 1.26}, "broken_bonds_angstrom": {"Hf172–O247": 3.66, "Hf178–O199": 3.93, "Hf181–O219": 3.24, "Hf181–O247": 4.82, "Hf185–O199": 2.92, "Hf201–O229": 2.99, "Hf224–O247": 3.09, "O248–Hf263": 3.07}}]}, "charge +2": {"HSE06": [{"eV_higher": 0.18, "net_spin_moment_mu_B": 1, "new_bonds_angstrom": {"Ga148–N264": 1.91, "Hf177–O182": 2.49, "Hf178–O237": 2.76, "Hf181–O205": 2.41, "Hf181–O248": 2.19, "O199–Hf224": 2.17, "Hf223–N264": 2.3, "Hf224–N264": 2.16, "O247–N264": 1.33}, "broken_bonds_angstrom": {"O171–Hf192": 2.91, "Hf177–O207": 3.1, "Hf178–O199": 3.81, "Hf181–O219": 3.17, "Hf181–O247": 4.32, "Hf185–O199": 2.96, "Hf201–O229": 2.91, "O248–Hf263": 3.07}}], "r²SCAN": [{"eV_higher": 0.15, "net_spin_moment_mu_B": 1, "new_bonds_angstrom": {"Ga148–N264": 1.91, "Hf177–O182": 2.52, "Hf178–O237": 2.61, "Hf181–O205": 2.38, "Hf181–O248": 2.2, "O199–Hf224": 2.17, "Hf223–N264": 2.28, "Hf224–N264": 2.16, "O247–N264": 1.35}, "broken_bonds_angstrom": {"Hf172–O247": 3.19, "Hf178–O199": 3.83, "Hf181–O219": 3.19, "Hf181–O247": 4.33, "Hf185–O199": 2.95, "Hf201–O229": 2.89, "O248–Hf263": 2.99}}]}, "charge +1": {"r²SCAN": [{"eV_higher": 0.31, "net_spin_moment_mu_B": 0, "new_bonds_angstrom": {"Ga148–N264": 1.87, "Hf177–O182": 2.53, "Hf178–O237": 2.71, "Hf181–O205": 2.53, "Hf181–O248": 2.19, "O199–Hf224": 2.23, "Hf223–O247": 2.04, "Hf223–N264": 2.22, "Hf224–N264": 2.05, "O247–N264": 1.45}, "broken_bonds_angstrom": {"Hf172–O247": 3.78, "Hf177–O207": 3.11, "Hf178–O199": 3.88, "Hf181–O219": 2.99, "Hf181–O247": 4.94, "Hf201–O210": 3.03, "Hf201–O229": 2.98}}, {"eV_higher": 1.38, "net_spin_moment_mu_B": 0, "new_bonds_angstrom": {"Ga148–N264": 1.88, "Hf192–O211": 2.02, "O193–Hf224": 2.27, "O199–Hf261": 2.18, "Hf223–N264": 2.15, "Hf224–N264": 2.2}, "broken_bonds_angstrom": {"N1–Hf213": 3.12, "O171–Hf192": 3.69, "Hf185–O199": 3.15, "Hf192–O200": 3.05, "Hf192–O207": 3.28, "O193–Hf261": 3.33, "O211–Hf222": 3.15, "O216–Hf255": 3.16, "O219–Hf224": 2.94}}, {"eV_higher": 2.12, "net_spin_moment_mu_B": 0, "new_bonds_angstrom": {"N121–N264": 1.67, "Ga148–N264": 1.86, "Hf223–N264": 2.1, "Hf224–N264": 2.27}, "broken_bonds_angstrom": {"Ga106–N121": 3.26}}]}, "charge 0": {"HSE06": [{"eV_higher": 0.24, "net_spin_moment_mu_B": 1, "new_bonds_angstrom": {"Ga148–N264": 1.88, "Hf177–O182": 2.42, "Hf192–O211": 2.09, "O199–Hf261": 2.19, "Hf223–N264": 2.17, "Hf224–N264": 2.12}, "broken_bonds_angstrom": {"O171–Hf192": 3.59, "Hf174–O200": 2.91, "Hf177–O207": 3.33, "Hf185–O199": 3.21, "Hf192–O207": 3.03, "O211–Hf222": 3.19, "O216–Hf255": 3.11}}], "r²SCAN": [{"eV_higher": 0.15, "net_spin_moment_mu_B": 1, "new_bonds_angstrom": {"Ga148–N264": 1.88, "O173–Hf245": 2.53, "Hf177–O182": 2.41, "Hf192–O211": 2.12, "O199–Hf261": 2.21, "Hf214–O237": 2.54, "Hf223–N264": 2.16, "Hf224–N264": 2.12}, "broken_bonds_angstrom": {"O171–Hf192": 3.52, "Hf174–O200": 2.93, "Hf177–O207": 3.33, "Hf185–O199": 3.25, "Hf192–O207": 2.92, "O211–Hf222": 3.22, "O216–Hf255": 3.0}}, {"eV_higher": 0.45, "net_spin_moment_mu_B": 1, "new_bonds_angstrom": {"Ga148–N264": 1.87, "Hf223–N264": 2.15, "Hf224–N264": 2.13}}]}, "charge −1": {"HSE06": [{"eV_higher": 0.26, "net_spin_moment_mu_B": 0, "new_bonds_angstrom": {"Ga148–N264": 1.84, "Hf223–N264": 2.02, "Hf224–N264": 2.0}}], "r²SCAN": [{"eV_higher": 0.17, "net_spin_moment_mu_B": 0, "new_bonds_angstrom": {"Ga148–N264": 1.84, "Hf223–N264": 2.03, "Hf224–N264": 2.0}}]}}, "run_times": ["r²SCAN relaxation in our DFT code, 21 runs (262 to 263 atoms): 156 to 1,967 s each on 16 vCPUs (AMD EPYC, Intel Xeon, Intel Xeon Platinum 8488C).", "search of the defect's forms with the learned potential PET-MAD, 4 runs (262 to 263 atoms): 155 to 477 s each on 16 vCPUs (AMD EPYC, Intel Xeon).", "r²SCAN single point with a search for lower states in our DFT code, 9 runs (262 to 263 atoms): 182 to 843 s each on 32 vCPUs (AMD EPYC, Intel Xeon).", "r²SCAN rough single points on the proposed forms in our DFT code, 7 runs (262 to 263 atoms): 45 to 647 s each on 16 vCPUs (AMD EPYC, AMD EPYC 9755, Intel Xeon, Intel Xeon 6975P-C).", "relaxations with a learned potential, and not DFT, 18 runs (262 to 263 atoms): 7 to 21 s each on one shared H100.", "HSE06 relaxation in our DFT code (263 atoms): 33 s on one H200.", "HSE06 single point with a search for lower states in our DFT code, 6 runs (262 to 263 atoms): 1,140 to 5,878 s each on 32 vCPUs (AMD EPYC, Intel Xeon).", "HSE06 relaxation in our DFT code, 7 runs (262 atoms): 371 to 1,804 s each on 32 vCPUs (AMD EPYC, Intel Xeon).", "r²SCAN relaxation in our DFT code, 36 runs (263 atoms): 13 to 41 s each on one H100.", "r²SCAN single point with a search for lower states in our DFT code, 9 runs (263 atoms): 17 to 34 s each on one H100.", "HSE06 relaxation in our DFT code, 11 runs (263 atoms): 24 to 90 s each on one H100.", "HSE06 single point with a search for lower states in our DFT code, 7 runs (263 atoms): 59 to 188 s each on one H100.", "HISS single point with a search for lower states in our DFT code, 12 runs (262 to 263 atoms): 72 to 214 s each on one H100.", "HISS single point with a search for lower states in our DFT code (263 atoms): 1,463 s on 32 vCPUs (AMD EPYC).", "TASK single point with a search for lower states in our DFT code, 12 runs (262 to 263 atoms): 18 to 36 s each on one H100.", "TASK single point with a search for lower states in our DFT code (263 atoms): 170 s on 32 vCPUs (AMD EPYC)."]}